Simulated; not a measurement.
{"title": "The residual resistivity of Al2Sc (C15) with a long-range order of 0.76", "composition, at.%": {"Sc": 33.3, "Al": 66.7}, "the perfect crystal": "Al2Sc (C15), Fd-3m (227)", "series": ["The residual resistivity of Al2Sc (C15) as it loses its order", "The residual resistivity of aluminides with a long-range order of about 0.75"], "method": "The Kubo–Greenwood formula, summed by our own script on the levels and velocities of plane-wave PAW DFT in VASP 6.6.1, in r²SCAN, PBEsol and LDA, all on structures that PBEsol relaxed at 400 eV on 2×2×2 k-points. Each method has one self-consistent run on each cell, on 8 other inequivalent k-points, at 400 eV, with a Gaussian smearing of 0.1 eV and the PBE PAW datasets Al and Sc_sv. The runs have no spin, and no moments were tried. A periodic cell conducts perfectly by itself, so each one's conductivity, as a mean over directions, was summed with an added scattering rate η of 0.1 to 0.5 eV (a Lorentzian's half width), and fitted to 1/(ρ + aη) + cη. The result is the cells' mean ρ, and the extrapolation is our own. The atoms are at rest, so it leaves out phonons, as well as grain boundaries, surfaces, spin–orbit coupling and localisation beyond the cell.", "structures found by": "Three supercells of different shapes each had 68 Sc and 136 Al sites. In each, 11 random atoms of each element swapped places. The long-range order is 1 less the shares of each element's sites that hold the other, so that 0 is random. Each cell was shaken and relaxed on the learned potential PET-MAD, and PBEsol then relaxed its atoms and its cell. The disorder is frozen in, and wasn't annealed. We didn't calculate whether the crystal would hold so much, or would hold it in this form, so a real film may instead have other defects, clusters or a second phase.", "our tests": "We compared about 680 of our results with about 3 defects for each 100 sites, in PBEsol, with the dilute limit by another method and program, which they needn't match exactly. In hosts with ample carriers, about 530 defects with no spin gave a median of 0.99 times that limit, with four fifths between 0.78 and 1.22 times, and all between 0.3 and 2.5. Another 70 weak scatterers, whose limit is under 5 µΩ·cm, gave 0.8 to 2.3 times, and 34 that were run with spin 0.2 to 1.9. In semimetals and other hosts with few carriers, 46 gave 0.1 to 3.3 times. That leaves out the cases that we call unresolved and ten whose guests lay in another place, and no larger amount was compared. The functionals share these errors, so their spread is no bound on them.", "lab check": "This method narrowly passed its lab check on crystals. r²SCAN (or PBEsol, for three with moments) was off by a factor of 1.32 on average, where our limit for passing is 1.35, against the measured residual resistivities of 21 crystals with 2 to 26% of vacancies or solutes. It gave 0.6 to 1.3 times the measured value, but 3.5 times for one nitride whose perfect crystal is unstable. It put in the right order all ten pairs that differ only in amount, and whose measured values differ by over 20%. None had interstitials or exchanged atoms, and none was of NiAl, TiN, Ru, Mo, Rh or Ir.", "results": {"r²SCAN": {"the residual resistivity, in µΩ·cm": 123, "the same from each cell alone, µΩ·cm": [125, 127, 116], "the same from η of 0.2 to 0.6 eV, µΩ·cm": 124, "the same for the perfect crystal, which should give zero, µΩ·cm": 4.9, "states at the Fermi level, per eV and atom": 0.57, "the perfect crystal's states there": 0.57, "energy over the perfect crystal, eV per atom": 0.149}, "PBEsol": {"the residual resistivity, in µΩ·cm": 124, "the same from each cell alone, µΩ·cm": [125, 128, 118], "the same from η of 0.2 to 0.6 eV, µΩ·cm": 125, "the same for the perfect crystal, which should give zero, µΩ·cm": 6.3, "states at the Fermi level, per eV and atom": 0.63, "the perfect crystal's states there": 0.63, "energy over the perfect crystal, eV per atom": 0.131}, "LDA": {"the residual resistivity, in µΩ·cm": 126, "the same from each cell alone, µΩ·cm": [128, 131, 121], "the same from η of 0.2 to 0.6 eV, µΩ·cm": 128, "the same for the perfect crystal, which should give zero, µΩ·cm": 6.8, "states at the Fermi level, per eV and atom": 0.65, "the perfect crystal's states there": 0.65, "energy over the perfect crystal, eV per atom": 0.132}}, "the methods' range, as % of their mean": 2, "each element's rough share of the states at the Fermi level within the atoms' spheres, in r²SCAN, %": {"Sc": 85, "Al": 15}, "the relaxed cells, in PBEsol": {"density, g/cm³": 3.0, "the perfect crystal's density, g/cm³": 3.07, "swelling over the perfect crystal with as many sites, % by volume (unsure by 0.5 points or more)": 2.4, "the largest principal strain of any cell against the perfect crystal, at equal volumes, % (unsure by up to 2 points)": 0.4, "rms move of the atoms from their sites, Å": 0.14, "shortest and typical distance from an atom of the first element to the nearest of the second, Å": {"Sc–Sc": [2.68, 3.2], "Sc–Al": [2.68, 3.03], "Al–Al": [2.49, 2.64]}}, "the first cell": {"vectors, Å": [[3.816, -11.373, 7.604], [-11.419, -7.581, -3.816], [7.57, -7.57, -15.158]], "atoms, Å": [["Al", 4.69, -10.59, -10.31], ["Al", 4.67, -12.28, -12.37], ["Al", 2.83, -10.38, -12.31], ["Al", 2.77, -12.3, -10.43], ["Al", 5.44, -9.42, -13.3], ["Al", -2.97, -14.25, -14.12], ["Al", -2.68, -16.01, -16.11], ["Al", 4.68, -14.28, -6.59], ["Al", 4.61, -16.18, -8.46], ["Al", 2.82, -14.23, -8.5], ["Al", 2.81, -16.16, -6.6], ["Al", 5.52, -13.42, -9.26], ["Al", -2.88, -18.0, -10.39], ["Al", -2.87, -19.88, -12.28], ["Al", 6.65, -10.39, -8.48], ["Al", 6.59, -12.35, -6.68], ["Al", 0.93, -14.2, -10.52], ["Al", 0.94, -16.08, -12.31], ["Al", -1.01, -14.23, -12.34], ["Al", -1.03, -16.1, -10.49], ["Al", 4.75, -18.02, -2.8], ["Al", 0.92, -8.5, -12.29], ["Al", 2.81, -18.03, -4.72], ["Al", -0.99, -8.51, -10.42], ["Al", 8.49, -16.08, -4.74], ["Al", 6.56, -14.26, -4.77], ["Al", 6.61, -16.11, -2.79], ["Al", 0.94, -18.04, -6.61], ["Al", 0.91, -19.83, -8.56], ["Al", -0.94, -17.92, -8.53], ["Al", -0.92, -19.86, -6.6], ["Al", 0.93, -10.43, -6.61], ["Al", -0.98, -10.4, -8.51], ["Al", -1.04, -12.2, -6.49], ["Al", 4.71, -6.62, -6.64], ["Al", 4.71, -8.54, -8.53], ["Al", 2.79, -6.66, -8.51], ["Al", 2.82, -8.55, -6.65], ["Al", -2.92, -10.39, -10.41], ["Al", -2.86, -12.3, -12.26], ["Al", -0.99, -21.8, -4.7], ["Al", -4.74, -12.35, -10.43], ["Al", -3.95, -19.07, -7.71], ["Al", 0.98, -14.28, -2.87], ["Al", 0.87, -16.16, -4.78], ["Al", -0.99, -14.2, -4.68], ["Al", -0.93, -16.16, -2.86], ["Al", -0.19, -15.1, -7.45], ["Al", 4.91, -10.49, -3.0], ["Al", 4.62, -12.42, -4.76], ["Al", 2.8, -10.5, -4.75], ["Al", 2.79, -12.29, -2.77], ["Al", 5.79, -9.69, -5.72], ["Al", -2.89, -14.16, -6.56], ["Al", -2.88, -16.09, -8.46], ["Al", -4.73, -14.18, -8.49], ["Al", -4.76, -16.02, -6.52], ["Al", 4.76, -14.24, 0.96], ["Al", 4.74, -16.15, -0.9], ["Al", 2.85, -14.23, -0.93], ["Al", 2.86, -16.11, 0.93], ["Al", 3.67, -15.18, -3.84], ["Al", -2.84, -18.02, -2.82], ["Al", -2.85, -19.86, -4.66], ["Al", -4.78, -17.95, -4.65], ["Al", -4.75, -19.91, -2.83], ["Al", 0.93, -6.55, -2.86], ["Al", 0.93, -8.51, -4.77], ["Al", -0.93, -6.62, -4.8], ["Al", -0.92, -8.52, -2.84], ["Al", -6.62, -10.44, -6.72], ["Al", -6.66, -12.34, -8.58], ["Al", -8.53, -10.47, -8.62], ["Al", 2.93, -4.82, -2.93], ["Al", -2.84, -6.61, -6.69], ["Al", -2.86, -8.53, -8.52], ["Al", -0.94, -18.02, -0.95], ["Al", -4.77, -8.54, -6.69], ["Al", -1.89, -13.31, -1.9], ["Al", 0.78, -12.55, -0.93], ["Al", -1.08, -10.5, -0.91], ["Al", -0.85, -12.22, 1.11], ["Al", 2.01, -9.44, -2.26], ["Al", -6.54, -14.23, -2.92], ["Al", 2.85, -6.49, -0.87], ["Al", 2.9, -8.3, 1.22], ["Al", -2.86, -10.38, -2.85], ["Al", -2.89, -12.26, -4.72], ["Al", -4.79, -10.43, -4.8], ["Al", -4.8, -12.23, -2.86], ["Al", 0.98, -14.23, 4.73], ["Al", -2.83, -4.72, -4.79], ["Al", -0.92, -14.24, 2.82], ["Al", -4.72, -4.72, -2.86], ["Al", -6.69, -18.01, 0.9], ["Al", 4.78, -12.33, 2.87], ["Al", 2.82, -10.49, 2.8], ["Al", 2.8, -12.32, 4.74], ["Al", -2.77, -14.19, 0.94], ["Al", -2.84, -16.16, -0.91], ["Al", -4.67, -14.2, -0.97], ["Al", -4.69, -16.13, 0.93], ["Al", -2.86, -6.59, 0.93], ["Al", -2.81, -8.5, -0.93], ["Al", -4.72, -6.59, -0.95], ["Al", 2.85, -16.07, -14.22], ["Al", -3.79, -7.48, -3.8], ["Al", 0.92, -2.83, 1.13], ["Al", -1.09, -2.81, -0.85], ["Al", -0.92, -4.78, 0.95], ["Al", -9.28, -9.56, -5.94], ["Al", -6.6, -6.6, -2.85], ["Al", -6.63, -8.5, -4.79], ["Al", -4.68, -18.02, 2.86], ["Al", -8.44, -8.52, -2.8], ["Al", 4.7, -17.96, -10.45], ["Al", -2.86, -12.32, 2.83], ["Al", 2.83, -17.96, -12.33], ["Al", 2.81, -19.81, -10.42], ["Al", 8.63, -14.24, -10.5], ["Al", 0.88, -8.66, 2.79], ["Al", 6.62, -14.21, -12.39], ["Al", 1.0, -17.95, -14.25], ["Al", -6.6, -12.33, -0.99], ["Al", -8.47, -10.39, -0.95], ["Al", 5.67, -20.85, -9.39], ["Al", 8.39, -17.9, -6.63], ["Al", 8.49, -19.88, -8.5], ["Al", 6.59, -17.98, -8.51], ["Al", 6.55, -19.84, -6.63], ["Al", 0.94, -21.71, -10.43], ["Al", -1.07, -21.82, -12.25], ["Al", -1.05, -23.6, -10.44], ["Al", 0.91, -10.41, -14.17], ["Al", 0.96, -12.27, -16.12], ["Al", 2.82, -21.71, -8.51], ["Sc", 0.09, -15.16, -15.18], ["Sc", 1.94, -13.19, -13.28], ["Sc", 3.74, -11.25, -15.17], ["Sc", -4.79, -14.25, -16.22], ["Sc", 6.54, -8.63, -10.58], ["Sc", -0.01, -18.82, -11.29], ["Sc", 1.83, -16.98, -9.44], ["Sc", 3.75, -15.09, -11.37], ["Sc", 7.45, -11.52, -11.25], ["Sc", -1.96, -17.07, -13.25], ["Sc", -0.03, -22.63, -7.59], ["Sc", 1.89, -20.83, -5.64], ["Sc", 3.73, -18.96, -7.57], ["Sc", 5.57, -17.06, -5.65], ["Sc", -2.92, -21.7, -6.67], ["Sc", 7.48, -15.09, -7.54], ["Sc", -2.02, -20.7, -9.48], ["Sc", -3.91, -15.27, -11.21], ["Sc", -1.97, -13.34, -9.45], ["Sc", 0.81, -12.45, -8.47], ["Sc", -0.07, -11.34, -11.33], ["Sc", 1.94, -9.5, -9.46], ["Sc", 3.68, -7.54, -11.4], ["Sc", -5.77, -13.29, -13.21], ["Sc", -1.93, -17.03, -5.77], ["Sc", 1.84, -13.36, -5.63], ["Sc", 3.8, -11.48, -7.51], ["Sc", 0.01, -18.9, -3.79], ["Sc", 1.94, -17.01, -1.94], ["Sc", 5.62, -13.27, -1.99], ["Sc", -3.8, -11.35, -7.56], ["Sc", -2.0, -9.39, -5.58], ["Sc", -0.05, -7.56, -7.61], ["Sc", 1.92, -5.72, -5.69], ["Sc", 7.56, -15.17, 0.01], ["Sc", -5.72, -9.49, -9.49], ["Sc", -3.72, -15.1, -3.74], ["Sc", 1.21, -10.33, 0.5], ["Sc", -0.01, -11.36, -3.64], ["Sc", 4.49, -8.68, -0.99], ["Sc", 3.91, -7.72, -3.93], ["Sc", -5.74, -13.25, -5.7], ["Sc", -3.79, -19.02, 0.04], ["Sc", -1.84, -17.1, 1.94], ["Sc", -0.02, -15.23, -0.02], ["Sc", 1.91, -13.28, 1.91], ["Sc", 3.91, -11.55, -0.02], ["Sc", -5.67, -17.08, -1.84], ["Sc", -7.55, -11.22, -3.85], ["Sc", -5.58, -9.39, -2.0], ["Sc", -1.94, -5.69, -1.96], ["Sc", 1.01, -4.49, -1.0], ["Sc", 0.0, -3.75, -3.86], ["Sc", -7.54, -15.13, 0.0], ["Sc", -5.54, -13.21, 1.9], ["Sc", -3.76, -11.38, -0.08], ["Sc", -1.93, -9.49, 1.87], ["Sc", 6.58, -15.99, -10.37], ["Sc", 0.05, -7.53, -0.13], ["Sc", 1.9, -5.59, 1.95], ["Sc", -0.91, -19.89, -14.15], ["Sc", -3.7, -15.08, 3.88], ["Sc", -0.1, -11.45, 3.88], ["Sc", 9.45, -17.15, -9.42], ["Sc", -6.62, -16.11, 2.84], ["Sc", -11.23, -7.82, -3.93], ["Sc", -1.84, -13.26, -17.15], ["Sc", -1.02, -12.32, -14.27]]}, "run_times": ["relaxations with the learned potential PET-MAD, and not DFT, 4 runs (204 atoms): 30 to 70 s each on 4 vCPUs (AMD EPYC, Intel Xeon).", "PBEsol relaxation, in VASP, 4 runs (204 atoms): 547 to 4,251 s each on 32 vCPUs (AMD EPYC).", "r²SCAN single point with optical matrix elements, in VASP, 6 runs (204 atoms): 2,330 to 3,582 s each on 32 vCPUs (AMD EPYC, Intel Xeon).", "PBEsol single point with optical matrix elements, in VASP, 6 runs (204 atoms): 1,798 to 2,329 s each on 32 vCPUs (AMD EPYC, Intel Xeon).", "LDA single point with optical matrix elements, in VASP, 6 runs (204 atoms): 1,404 to 3,024 s each on 32 vCPUs (AMD EPYC, Intel Xeon)."]}